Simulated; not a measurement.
{"material": "amorphous SiO₂/largely crystalline HfO₂ with an oxide layer of 50% La and 50% W, at 10.9×10¹⁴ cations/cm²", "family": "thinner and thicker dipole layers between amorphous silica and largely crystalline hafnia", "design": {"dopant": "W", "codopant": "La", "share": 50, "cations": 12}, "added_cations_1e14_per_cm2": {"La": 5.44, "W": 5.44}, "method": "Learned potentials made this structure. NEP89 quenched the two films, and PET-MAD relaxed them, and then, with every mass set to 25 u, melted the middle of the stack at 5000 K, held it at 3200 K for 4.5 ps, cooled it to 1400 K in 9 ps and then to 100 K, and relaxed it. r²SCAN at 500 eV (PAW, Γ point, dipole correction) then relaxed it for up to 12 steps, towards 0.12 eV/Å. Atoms tagged 0 stayed where the potentials put them, and those tagged 2 moved as one body. The undoped stacks' and crystalline oxides' values were calculated beforehand in the DFT code, with the same PAW files. A threshold shift is the vacuum step of a blank, which is the same stack with a layer of HfO₂, less this stack's. The blank's layer has as many cations as this one. What HSE06 adds to the blank is taken from a blank with eight. No cell was tested for whether bonds still join the silica to the hafnia.", "check_against_measurements": "At this dose the method failed its check. With La, Al and Y, mean shifts from the blank were 0.37 V off, where predicting no shift gives 0.29, though the three came out in the measured order. From the stack with no layer, which wasn't the check's zero, they were 0.20 V off. The measured values were interpolated or scaled from other doses, and the other elements and quantities are unchecked at this one. Measured with La alone, in other stacks: −55 mV for each 10¹⁴/cm² (Suarez-Segovia et al., IEEE Electron Device Letters), and −0.35 V from a cap of unknown dose (Sato et al., VLSI Symposium 2008). No measured shift was compared for W.", "limits": "There is no silicon channel, gate metal or fixed charge, and the layer was put at the interface by hand. The potentials have no explicit long-range electrostatics. PET-MAD's energies favour large dipoles more than r²SCAN's do, so it probably exaggerates differences between layers. The slab's free faces can set its gap. The melt's height is fixed by an assumed volume for each oxide, which the added thickness mostly repeats.", "note": "This is one small glass. Its step scatters from glass to glass by 0.6 to 1.2 V, depending on the layer, so only the mean of many is a prediction. A state's shares are as the DFT code divides it among the atoms, and another division would give other shares.", "zero_of_the_shifts": "The blank only adds HfO₂ to HfO₂, which should shift nothing, yet its vacuum step lies 0.41 ± 0.05 V from that of the stack with no layer, for an unknown cause. So the zero of these shifts is unsure by about that much, and those from the blank were mostly more negative than the measured ones.", "threshold_shift_of_all_cells_V": {"mean": -0.725, "standard_error": 0.071, "cells": 125, "mean_from_the_stack_with_no_layer": -0.318}, "r2SCAN": {"vacuum_step_hafnia_less_silica_eV": -1.512, "slab_gap_eV": 3.277, "highest_filled_state_shares": {"O": 0.94, "Si": 0.0, "Hf": 0.05, "W": 0.01, "La": 0.0}, "lowest_empty_state_shares": {"O": 0.39, "Si": 0.0, "Hf": 0.07, "W": 0.49, "La": 0.05}, "threshold_shift_V": -0.811, "largest_force_left_eV_per_angstrom": 0.1, "dopants": {"La": {"effective_coordination_number": 5.63, "oxygen_bond_angstrom": 2.434, "share_of_its_oxygens_on_Si": 0.1, "share_of_its_oxygens_on_Hf": 0.41}, "W": {"effective_coordination_number": 4.6, "oxygen_bond_angstrom": 1.84, "share_of_its_oxygens_on_Si": 0.1, "share_of_its_oxygens_on_Hf": 0.43}}, "Si_O_Si_bridges": 44, "oxygens_on_one_Si": 8, "O_O_bonds": 0}, "structure_from_the_learned_potentials": {"cell_angstrom": [10.5, 10.5, 32.0], "elements": "O O O O O Si Si O Si Si Si Si O O O O O O Si O O O Si O Si Si O Si Si O O O O O O Si O O O O Si O O O O Si Si Si O O O Si Si Si O O O O O O O Si O O O Si O O Si Si O O Hf Hf O Hf Hf O Hf O O O O O Hf O O O O Hf O O Hf Hf Hf Hf Hf O Hf O O Hf Hf O O O O O O O O Hf O O Hf O Hf O O O O O Hf O O Hf O O O O O Hf O O O O Hf O Hf O O O Hf O O O W O O O O La W O O O La W La O O O O O O W O La O O O O W O O O La O O La O O W", "tags": "111000101010110100111100010011000101110011101011010100111101110001110000212121122211121111122121111122212111222222222221211111122122211121121222111111111111111111111111111111111111111", "positions_angstrom": [[7.455, 0.571, 9.909], [1.047, 7.845, 9.563], [3.481, 1.453, 18.513], [3.056, 2.138, 5.317], [9.836, 2.84, 7.61], [6.588, 8.017, 8.567], [8.185, 7.268, 13.672], [6.633, 6.939, 7.362], [2.622, 8.218, 9.316], [5.746, 5.693, 6.874], [6.342, 3.564, 11.094], [9.728, 3.36, 6.055], [9.539, 9.687, 10.573], [3.827, 2.126, 13.153], [7.892, 8.933, 8.412], [2.503, 0.4, 10.84], [4.562, 0.267, 6.484], [6.863, 2.815, 7.55], [7.714, 6.298, 10.78], [4.909, 4.834, 18.181], [7.178, 2.396, 11.869], [6.652, 7.27, 10.014], [1.737, 2.535, 6.151], [1.404, 1.349, 7.227], [3.181, 6.99, 6.73], [0.293, 6.441, 9.919], [0.522, 5.616, 8.559], [4.098, 9.515, 7.351], [9.855, 9.597, 12.203], [7.635, 6.462, 12.381], [2.936, 9.624, 8.503], [5.341, 8.984, 8.24], [10.031, 4.957, 6.181], [0.985, 9.229, 12.174], [1.696, 6.51, 6.329], [1.755, 1.804, 10.787], [3.171, 8.402, 10.845], [2.904, 2.967, 10.769], [3.284, 7.019, 8.365], [5.412, 4.876, 8.236], [4.584, 0.647, 13.055], [0.632, 1.848, 9.652], [7.296, 4.74, 10.569], [1.871, 3.975, 6.919], [5.111, 4.069, 12.054], [6.883, 3.196, 5.955], [1.15, 5.166, 12.764], [3.605, 3.415, 12.172], [3.531, 8.483, 6.228], [7.971, 3.513, 16.959], [0.426, 2.668, 5.195], [2.503, 9.574, 11.78], [5.512, 3.273, 8.35], [0.095, 1.511, 8.182], [9.2, 6.598, 10.203], [6.076, 10.309, 17.018], [0.912, 5.704, 11.246], [7.056, 8.089, 14.443], [6.562, 4.777, 5.826], [5.39, 0.518, 11.639], [7.832, 10.331, 12.419], [8.611, 10.11, 9.272], [9.449, 0.382, 8.085], [4.343, 6.039, 6.15], [8.344, 2.953, 5.347], [6.987, 0.771, 11.452], [5.602, 2.825, 9.87], [2.618, 4.457, 12.889], [0.892, 5.282, 7.021], [4.426, 1.811, 6.108], [4.299, 2.592, 7.531], [5.72, 2.302, 5.26], [7.41, 1.79, 26.375], [9.003, 10.344, 21.217], [2.157, 0.646, 26.794], [0.576, 8.371, 22.683], [3.909, 1.796, 26.375], [3.477, 9.2, 20.912], [4.813, 0.349, 21.56], [2.154, 5.9, 26.802], [0.406, 3.05, 24.796], [9.157, 8.34, 26.744], [5.691, 4.36, 23.123], [2.081, 6.961, 22.708], [3.989, 3.216, 22.659], [5.662, 0.646, 26.798], [2.251, 4.212, 23.15], [7.753, 6.372, 21.899], [0.45, 10.006, 21.423], [7.463, 3.079, 22.637], [5.105, 7.412, 16.863], [0.404, 5.575, 24.988], [3.905, 7.05, 26.372], [2.37, 8.438, 19.295], [9.158, 9.707, 25.266], [8.935, 6.798, 20.104], [7.212, 8.067, 22.741], [7.723, 8.79, 20.878], [0.466, 4.727, 22.306], [9.075, 9.184, 23.069], [9.155, 5.898, 26.805], [0.406, 1.793, 26.375], [5.658, 9.711, 25.27], [5.697, 5.114, 15.397], [5.657, 5.902, 26.802], [0.363, 7.891, 19.554], [5.589, 9.523, 22.955], [9.484, 5.12, 19.069], [7.409, 0.325, 24.977], [5.656, 3.088, 26.749], [9.158, 3.084, 26.758], [2.156, 9.714, 25.266], [2.154, 8.341, 26.738], [0.406, 8.301, 24.785], [7.408, 7.047, 26.374], [0.406, 0.328, 24.98], [9.156, 4.457, 25.283], [7.416, 3.048, 24.796], [5.653, 8.342, 26.744], [5.155, 2.252, 16.758], [3.908, 8.302, 24.786], [1.696, 5.499, 20.679], [5.931, 5.64, 21.183], [6.919, 6.451, 19.575], [10.184, 6.689, 21.815], [0.154, 6.234, 15.613], [3.208, 0.529, 15.91], [7.412, 8.297, 24.788], [3.906, 5.574, 24.989], [5.622, 1.872, 22.586], [3.91, 0.328, 24.982], [5.657, 4.462, 25.28], [2.159, 3.087, 26.75], [4.27, 6.719, 20.386], [9.127, 4.232, 23.13], [1.33, 9.891, 18.356], [0.405, 7.049, 26.372], [6.94, 3.866, 20.854], [3.684, 8.017, 22.666], [9.156, 0.641, 26.796], [2.267, 9.457, 23.234], [7.409, 5.574, 24.988], [2.154, 4.46, 25.279], [3.909, 3.05, 24.793], [8.609, 8.061, 18.398], [8.911, 6.291, 14.748], [10.08, 9.171, 17.962], [0.353, 2.407, 17.961], [4.25, 4.238, 20.842], [5.688, 0.762, 14.231], [9.308, 8.346, 13.114], [6.271, 2.673, 18.948], [4.609, 5.746, 16.65], [10.485, 4.07, 13.235], [0.848, 2.049, 15.01], [2.72, 6.631, 18.393], [1.373, 1.52, 20.062], [4.318, 0.435, 17.242], [2.276, 2.986, 16.635], [9.981, 0.368, 13.299], [9.435, 10.427, 19.254], [3.906, 9.338, 18.185], [8.628, 2.306, 14.361], [0.302, 7.813, 16.78], [8.345, 1.448, 22.037], [10.299, 2.201, 13.649], [9.415, 10.077, 16.588], [7.704, 10.12, 14.836], [3.249, 1.633, 21.6], [0.124, 4.529, 16.601], [0.928, 2.032, 12.146], [2.494, 3.83, 18.787], [9.442, 3.597, 18.035], [0.436, 3.21, 21.128], [5.458, 6.996, 22.698], [5.866, 0.473, 19.932], [6.439, 2.988, 14.958], [3.476, 9.95, 13.045], [8.608, 2.551, 19.219], [6.22, 8.569, 18.751], [2.974, 5.289, 16.051], [1.144, 6.287, 13.91], [3.069, 5.291, 19.66]]}, "structure_after_r2SCAN": {"cell_angstrom": [10.5, 10.5, 32.0], "elements": "O O O O O Si Si O Si Si Si Si O O O O O O Si O O O Si O Si Si O Si Si O O O O O O Si O O O O Si O O O O Si Si Si O O O Si Si Si O O O O O O O Si O O O Si O O Si Si O O Hf Hf O Hf Hf O Hf O O O O O Hf O O O O Hf O O Hf Hf Hf Hf Hf O Hf O O Hf Hf O O O O O O O O Hf O O Hf O Hf O O O O O Hf O O Hf O O O O O Hf O O O O Hf O Hf O O O Hf O O O W O O O O La W O O O La W La O O O O O O W O La O O O O W O O O La O O La O O W", "tags": "111000101010110100111100010011000101110011101011010100111101110001110000212121122211121111122121111122212111222222222221211111122122211121121222111111111111111111111111111111111111111", "positions_angstrom": [[7.403, 0.597, 9.86], [1.037, 7.887, 9.531], [3.314, 1.773, 18.262], [3.056, 2.138, 5.317], [9.836, 2.84, 7.61], [6.588, 8.017, 8.567], [8.278, 7.364, 13.68], [6.633, 6.939, 7.362], [2.62, 8.227, 9.309], [5.746, 5.693, 6.874], [6.352, 3.616, 11.076], [9.728, 3.36, 6.055], [9.509, 9.734, 10.563], [3.652, 2.252, 13.1], [7.892, 8.933, 8.412], [2.505, 0.493, 10.811], [4.562, 0.267, 6.484], [6.863, 2.815, 7.55], [7.722, 6.365, 10.786], [4.626, 5.087, 18.002], [7.221, 2.447, 11.792], [6.626, 7.305, 10.029], [1.737, 2.535, 6.151], [1.404, 1.349, 7.227], [3.181, 6.99, 6.73], [0.262, 6.492, 9.872], [0.522, 5.616, 8.559], [4.098, 9.515, 7.351], [9.944, 9.661, 12.147], [7.738, 6.537, 12.384], [2.936, 9.624, 8.503], [5.341, 8.984, 8.24], [10.031, 4.957, 6.181], [1.043, 9.321, 12.173], [1.696, 6.51, 6.329], [1.766, 1.907, 10.754], [3.177, 8.457, 10.828], [2.905, 3.085, 10.686], [3.284, 7.019, 8.365], [5.412, 4.876, 8.236], [4.508, 0.842, 12.994], [0.619, 1.884, 9.641], [7.299, 4.807, 10.586], [1.871, 3.975, 6.919], [5.125, 4.102, 12.056], [6.883, 3.196, 5.955], [1.152, 5.32, 12.713], [3.569, 3.54, 12.108], [3.531, 8.483, 6.228], [7.839, 3.908, 16.793], [0.426, 2.668, 5.195], [2.554, 9.665, 11.745], [5.512, 3.273, 8.35], [0.095, 1.511, 8.182], [9.171, 6.672, 10.125], [5.956, 10.438, 16.794], [0.87, 5.756, 11.181], [7.111, 8.114, 14.462], [6.562, 4.777, 5.826], [5.251, 0.771, 11.539], [7.542, 10.319, 12.38], [8.578, 10.136, 9.262], [9.449, 0.382, 8.085], [4.343, 6.039, 6.15], [8.344, 2.953, 5.347], [6.875, 0.843, 11.387], [5.599, 2.87, 9.87], [2.638, 4.645, 12.801], [0.892, 5.282, 7.021], [4.426, 1.811, 6.108], [4.299, 2.592, 7.531], [5.72, 2.302, 5.26], [7.291, 2.061, 26.195], [8.868, 10.639, 21.03], [2.038, 0.917, 26.614], [0.458, 8.68, 22.498], [3.79, 2.068, 26.194], [3.336, 9.508, 20.722], [4.661, 0.628, 21.363], [2.035, 6.171, 26.622], [0.287, 3.321, 24.616], [9.038, 8.61, 26.564], [5.55, 4.646, 22.953], [1.939, 7.246, 22.556], [3.86, 3.486, 22.49], [5.542, 0.917, 26.618], [2.139, 4.495, 22.973], [7.624, 6.694, 21.741], [0.313, 10.348, 21.277], [7.354, 3.371, 22.464], [4.893, 7.639, 16.632], [0.285, 5.846, 24.807], [3.786, 7.321, 26.192], [2.248, 8.735, 19.135], [9.038, 9.978, 25.085], [8.799, 7.106, 19.953], [7.091, 8.392, 22.569], [7.586, 9.09, 20.684], [0.343, 5.047, 22.161], [8.946, 9.487, 22.89], [9.036, 6.169, 26.625], [0.287, 2.064, 26.195], [5.539, 9.982, 25.089], [5.19, 5.227, 15.242], [5.538, 6.173, 26.621], [0.269, 8.193, 19.46], [5.461, 9.822, 22.756], [9.323, 5.425, 18.937], [7.29, 0.596, 24.797], [5.537, 3.359, 26.569], [9.039, 3.356, 26.577], [2.037, 9.984, 25.086], [2.034, 8.612, 26.558], [0.287, 8.572, 24.605], [7.288, 7.318, 26.194], [0.287, 0.599, 24.799], [9.037, 4.728, 25.102], [7.297, 3.318, 24.616], [5.534, 8.613, 26.564], [5.224, 2.428, 16.686], [3.788, 8.573, 24.606], [1.579, 5.82, 20.549], [5.798, 5.957, 21.086], [6.74, 6.746, 19.432], [10.041, 6.995, 21.664], [0.357, 6.46, 15.578], [3.182, 0.815, 15.716], [7.292, 8.568, 24.608], [3.787, 5.845, 24.809], [5.507, 2.17, 22.34], [3.791, 0.599, 24.802], [5.538, 4.733, 25.099], [2.04, 3.358, 26.569], [4.066, 7.005, 20.413], [9.001, 4.53, 22.967], [1.209, 10.2, 18.228], [0.286, 7.32, 26.191], [6.852, 4.218, 20.728], [3.563, 8.265, 22.457], [9.036, 0.912, 26.615], [2.165, 9.732, 23.044], [7.29, 5.845, 24.808], [2.035, 4.731, 25.098], [3.79, 3.321, 24.612], [8.519, 8.327, 18.225], [9.076, 6.439, 14.731], [9.982, 9.453, 17.797], [0.147, 2.633, 17.851], [4.158, 4.487, 20.641], [5.627, 1.047, 14.138], [9.321, 8.498, 13.086], [6.07, 3.021, 18.873], [4.238, 6.029, 16.5], [10.526, 4.209, 13.242], [0.717, 2.059, 14.933], [2.692, 6.912, 18.26], [1.213, 1.812, 19.942], [4.25, 0.706, 17.073], [2.014, 3.172, 16.554], [9.836, 0.546, 13.053], [9.309, 10.705, 19.082], [3.778, 9.63, 18.012], [8.565, 2.502, 14.244], [0.322, 8.083, 16.716], [8.225, 1.756, 21.827], [10.228, 2.34, 13.544], [9.345, 10.322, 16.4], [7.562, 10.235, 14.695], [3.108, 1.921, 21.441], [0.027, 4.749, 16.531], [0.957, 2.196, 12.107], [2.246, 4.102, 18.716], [9.275, 3.903, 17.901], [0.28, 3.56, 20.964], [5.364, 7.295, 22.619], [5.652, 0.764, 19.697], [6.394, 3.255, 14.86], [3.508, 10.05, 13.014], [8.403, 2.854, 19.058], [6.101, 8.811, 18.535], [2.528, 5.673, 15.955], [1.143, 6.527, 13.751], [2.937, 5.544, 19.53]]}, "run_times": ["melt and quench of 2 cells with the learned potential PET-MAD, 64 runs (183 atoms): 2,870 to 6,989 s each on 4 vCPUs (AMD EPYC, Intel Xeon).", "r²SCAN relaxation, 127 runs (183 atoms): 169 to 1,057 s each on 16 vCPUs (AMD EPYC, Intel Xeon).", "HSE06 single point, 3 runs (183 atoms): 567 to 1,254 s each on 16 vCPUs (AMD EPYC, Intel Xeon)."]}